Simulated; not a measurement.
{"formula": "C8H3Br2NO2", "space_group": "P-1", "property": "relaxed structure and formation energy", "method": {"name": "r²SCAN+rVV10", "program": "dft", "known_error": "On molecular and organic crystals with hydrogen in our tests, none with a Hubbard U, it put 14 formation energies 0.1 eV per atom below their measured enthalpies, and made volumes 5% too small, on average. Its competing phases and elements may have used any of our builds. Put on one zero, their energies agreed within 0.13 meV per atom in nine of ten, but about one magnetic run in fifty ended in another state."}, "notes": ["The hull is built from a list of measured and predicted phases of these elements, in the same method. Most of those were relaxed by a learned potential and then loosely by DFT, which in a few left the potential's cell as it was.", "The cohesive energy is relative to free atoms, and not to free molecules.", "An organic compound can lie far above the hull and still keep, since its bonds change only over high barriers.", "The groups are judged by their atoms' distances, and leave out bonds to metals.", "A label such as C1 counts that element's sites, in the structure's order.", "The formation energy is relative to graphite, H₂ molecules, O₂ molecules, N₂ molecules and solid Br₂.", "Our list of phases has no other structure of this formula, so none was compared.", "In a crystal of molecules, the gap in r²SCAN+rVV10 was typically 35 to 45% narrower than by G₀W₀ in our tests."], "values": {"formation_energy_eV_per_atom": -0.191, "energy_above_hull_meV_per_atom": 243, "cohesive_energy_eV_per_atom": 5.32, "band_gap_eV": 2.52, "gap_is_direct": false, "least_direct_gap_eV": 2.58, "density_g_per_cm3": 2.39, "volume_Å3_per_atom": 13.25, "magnetic_order": "none", "covalent_groups_of_non_metals_per_formula_unit": {"C8H3Br2NO2": 1}, "dimensions_of_bonding": 0, "is_polar": false, "nearest_neighbours_Å": {"H–N": 1.03, "C–H": 1.08, "C–O": 1.21, "C–C": 1.38, "C–Br": 1.88}, "neighbours": {"C1, C2, C3 and C8": "2 C at 1.40 Å (121 to 122° apart) and 1 Br at 1.88 to 1.89 Å", "C4, C7, C9 and C12": "1 H at 1.08 to 1.09 Å and 2 C at 1.38 to 1.40 Å (C–C–C 117°)", "C5, C10, C11 and C13": "3 C at 1.38 to 1.49 Å", "C6, C14, C15 and C16": "1 O at 1.21 to 1.22 Å, 1 N at 1.38 to 1.39 Å and 1 C at 1.48 to 1.49 Å", "H1, H2, H3 and H6": "1 C at 1.08 to 1.09 Å", "H4": "1 N at 1.03 Å, facing 1 O at 1.73 Å (N–H···O 164°)", "H5": "1 N at 1.03 Å, facing 1 O at 1.81 Å (N–H···O 176°)", "O1, O2, O3 and O4": "1 C at 1.21 to 1.22 Å", "N1 and N2": "1 H at 1.03 Å and 2 C at 1.38 to 1.39 Å (C–N–C 112 to 113°)", "Br1, Br2, Br3 and Br4": "1 C at 1.88 to 1.89 Å"}, "lowest_mixture_of_other_formulas": [{"formula": "C", "share_of_atoms": 0.438}, {"formula": "NH4Br3", "space_group": "Pnma", "share_of_atoms": 0.312, "formation_energy_eV_per_atom": -0.467, "structure_is_by_analogy": true}, {"formula": "CO2", "space_group": "Pa-3", "share_of_atoms": 0.188, "formation_energy_eV_per_atom": -1.384, "structure_is_from": "the Materials Project"}, {"formula": "NH4Br", "space_group": "P-43m", "share_of_atoms": 0.047, "formation_energy_eV_per_atom": -0.6, "structure_is_from": "the Materials Project"}, {"formula": "N2", "space_group": "P4_2/mnm", "share_of_atoms": 0.016, "formation_energy_eV_per_atom": -0.047, "structure_is_from": "the Materials Project"}], "energy_above_that_mixture_meV_per_atom": 243}, "structure": {"cell": {"a": 6.72, "b": 10.764, "c": 12.133, "alpha": 102.98, "beta": 90.87, "gamma": 96.87}, "sites": [["C", "2i", 0.0106, 0.4775, 0.3077], ["C", "2i", 0.0224, 0.881, 0.8695], ["C", "2i", 0.0394, 0.462, 0.778], ["C", "2i", 0.0642, 0.9618, 0.795], ["C", "2i", 0.0878, 0.0332, 0.2809], ["C", "2i", 0.0925, 0.9584, 0.369], ["C", "2i", 0.0931, 0.6347, 0.1933], ["C", "2i", 0.1667, 0.1909, 0.1342], ["C", "2i", 0.1968, 0.5113, 0.3663], ["C", "2i", 0.2746, 0.6689, 0.2536], ["C", "2i", 0.2759, 0.1047, 0.2841], ["C", "2i", 0.3192, 0.1849, 0.2116], ["C", "2i", 0.3248, 0.6083, 0.3383], ["C", "2i", 0.4033, 0.0741, 0.3725], ["C", "2i", 0.4438, 0.769, 0.2466], ["C", "2i", 0.4741, 0.3309, 0.6118], ["H", "2i", 0.0547, 0.6808, 0.1265], ["H", "2i", 0.211, 0.0172, 0.798], ["H", "2i", 0.2382, 0.4632, 0.431], ["H", "2i", 0.2784, 0.1813, 0.6555], ["H", "2i", 0.3272, 0.9495, 0.485], ["H", "2i", 0.4647, 0.2409, 0.2132], ["O", "2i", 0.038, 0.1162, 0.6038], ["O", "2i", 0.3761, 0.3539, 0.5359], ["O", "2i", 0.421, 0.887, 0.5992], ["O", "2i", 0.4614, 0.8429, 0.1837], ["N", "2i", 0.2837, 0.9872, 0.419], ["N", "2i", 0.4165, 0.2357, 0.67], ["Br", "2i", 0.1676, 0.6517, 0.6513], ["Br", "2i", 0.2267, 0.8711, 0.9739], ["Br", "2i", 0.2277, 0.299, 0.0335], ["Br", "2i", 0.2884, 0.5135, 0.8602]], "relaxed_in": "r²SCAN+rVV10", "before_relaxation": {"source": "a measured one from the Crystallography Open Database", "space_group": "P-1", "cell": {"a": 6.772, "b": 11.076, "c": 12.354, "alpha": 101.73, "beta": 91.72, "gamma": 97.03}, "sites": [["C", "2i", 0.0159, 0.4752, 0.3083], ["C", "2i", 0.0222, 0.8816, 0.8705], ["C", "2i", 0.0376, 0.4665, 0.7781], ["C", "2i", 0.0634, 0.9599, 0.7973], ["C", "2i", 0.0862, 0.0321, 0.2781], ["C", "2i", 0.0893, 0.959, 0.3646], ["C", "2i", 0.0927, 0.6283, 0.1934], ["C", "2i", 0.1681, 0.1881, 0.134], ["C", "2i", 0.1957, 0.5101, 0.3655], ["C", "2i", 0.2714, 0.6612, 0.2539], ["C", "2i", 0.274, 0.1, 0.2816], ["C", "2i", 0.3177, 0.1807, 0.21], ["C", "2i", 0.3222, 0.605, 0.3398], ["C", "2i", 0.4006, 0.071, 0.3709], ["C", "2i", 0.4412, 0.7612, 0.2477], ["C", "2i", 0.4782, 0.3362, 0.6123], ["H", "2i", 0.0602, 0.6671, 0.1365], ["H", "2i", 0.1884, 0.0058, 0.799], ["H", "2i", 0.2319, 0.4701, 0.4209], ["H", "2i", 0.31, 0.1951, 0.6566], ["H", "2i", 0.3155, 0.955, 0.4699], ["H", "2i", 0.4422, 0.2276, 0.2133], ["O", "2i", 0.0416, 0.113, 0.6086], ["O", "2i", 0.3802, 0.3556, 0.5353], ["O", "2i", 0.4275, 0.892, 0.6005], ["O", "2i", 0.4547, 0.8337, 0.1853], ["N", "2i", 0.278, 0.9867, 0.4159], ["N", "2i", 0.4207, 0.2439, 0.6705], ["Br", "2i", 0.1614, 0.6529, 0.6535], ["Br", "2i", 0.223, 0.8704, 0.975], ["Br", "2i", 0.2291, 0.2936, 0.0344], ["Br", "2i", 0.2834, 0.5172, 0.8601]]}}, "measured": ["Measured at an unlisted temperature: a = 6.772 Å, b = 11.076 Å, c = 12.354 Å, α = 101.73°, β = 91.72° and γ = 97.03° (Williamson and Harrison, Acta Crystallographica C, 2007; COD 2015859). The relaxed volume is 5.7% smaller. In the measured cell, the relaxed fractional coordinates put every atom but H within 0.12 Å of its measured place, and every H within 0.25 Å. A measured place of H is often rough, above all where it was found with X-rays, which hardly see H and put it too near the atom that it is bonded to."], "notes_on_the_results": {"notes": ["DFT reaches this structure both by itself and after a learned potential has taken the relaxation's first steps. No distortion of lower symmetry was looked for, except any that an order of spins or orbitals brings, so the crystal may be unstable against one.", "Its volume ends 6% smaller than in the measured structure from which it began. The calculation leaves out thermal and zero-point expansion.", "The strongest bonds, judged by their lengths, form separate C₈H₃O₂NBr₂ groups, and the shortest contact between those is H–O at 1.73 Å. Between atoms other than H it is O–N at 2.73 Å.", "No moments survive from a start with parallel spins.", "The band gap is indirect, from the zone-boundary point k = (0, 0.5, −0.5) to the zone-boundary point k = (0.5, 0, −0.5). The least direct gap lies at the zone-boundary point k = (0.5, 0, 0). Here k is in the reciprocal axes of the conventional cell."]}, "run_times": {"relaxation_and_ground_state": ["The learned potential PET-MAD, first guess at the structure, which DFT may not use (64 atoms): 55 s on 4 vCPUs (AMD EPYC).", "r²SCAN+rVV10 single point, 2 runs (64 atoms, 12 k-points, spin-polarised): 29 to 44 s each on 16 vCPUs (Intel Xeon).", "r²SCAN+rVV10 relaxation, 4 runs (64 atoms): from 15 s (12 k-points, 2 steps) to 2.0 min (12 k-points, 15 steps) on 16 vCPUs (Intel Xeon), summing to 4.0 min.", "r²SCAN+rVV10 single point with band energies, 2 runs (64 atoms, 12 k-points): 43 s (bands at 67 k-points) and 75 s (bands at 84 k-points) on 16 vCPUs (Intel Xeon).", "Together these used 2.0 vCPU-hours."]}}